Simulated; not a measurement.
{"formula": "CeHgI6", "space_group": "P-31m", "property": "orbital make-up of the electronic states", "method": {"name": "r²SCAN+rVV10, with Löwdin's projections of the states", "program": "our DFT code", "known_error": "In our tests on 61 crystals, our DFT code and VASP agreed within 0.05 eV on a centre and 1 point on a share nine times in ten, but another choice of orbitals often changes a share by 10 to 60% of itself, and typically moves a centre by 0.1 eV, or by 0.3 for an early metal's d and 0.7 for a metal's p."}, "notes": ["Our DFT code projects the states on free atoms' orbitals, made orthogonal by Löwdin's method, and our own script averages over energy, so counts and shares are approximate.", "A shell's centre is the mean energy of the middle 80% of its filled states, over all its element's atoms, and its marks are the means around their 10% and 90% points. Its count includes its share of the bonds, so a formally empty shell has one too.", "The shares of the highest filled and the lowest empty state are means over any states that are degenerate with them. Those within 0.3 eV can differ, since a flatter band nearby can outweigh that state.", "The rest of the states lies in shells that aren't named, such as most elements' outer s, or in no orbital, as between the atoms. Most metals' empty p shells aren't projected on, so their neighbours' counts and shares take in part of that weight.", "The d shell of Ce is wide enough to take in part of the neighbours' states, so its weight in the filled states can be too high.", "These states are calculated without spin–orbit coupling, which would split Ce 4f, Hg 5d and I 5p.", "The remaining notes are on the crystal's structure and ground state.", "r²SCAN leaves the 4f electron of trivalent Ce at the Fermi level, which can make an insulator a metal. A partly filled 4f shell has several states in r²SCAN, and a calculation can end in one that is up to 0.1 eV per atom above the lowest.", "With spin–orbit coupling a gap in r²SCAN+rVV10 is usually too narrow, so it needn't be nearer the real one than the gap without."], "caution": "The crystal's structure or ground state is in some doubt; see the notes after the results.", "structure": {"cell": {"a": 7.291, "c": 7.15}, "sites": [["Ce", "1a", 0, 0, 0], ["Hg", "1b", 0, 0, 0.5], ["I", "6k", 0.3349, 0, 0.2501]], "relaxed_in": "r²SCAN+rVV10", "starting_structure": "a calculated one from the Alexandria database"}, "values": {"filled_shells": {"Ce 5d": {"electrons_per_atom": 2.2, "centre_eV": null, "lower_mark_eV": null, "upper_mark_eV": -1.0}, "Ce 4f": {"electrons_per_atom": 1.1, "centre_eV": -0.74, "lower_mark_eV": -1.5, "upper_mark_eV": -0.3}, "Hg 5d": {"electrons_per_atom": 10.0, "centre_eV": -6.23, "lower_mark_eV": -6.3, "upper_mark_eV": -5.8}, "I 5p": {"electrons_per_atom": 5.2, "centre_eV": -1.4, "lower_mark_eV": -2.8, "upper_mark_eV": -0.3}}, "shares_within_0.3_eV_of_the_valence_band_top_percent": {"I 5p": 92, "Ce 4f": 4, "Hg 5d": 3, "Ce 5d": 1, "the rest": 1}, "shares_within_0.3_eV_of_the_conduction_band_bottom_percent": {"Ce 4f": 95, "I 5p": 4}, "shares_of_the_highest_filled_state_percent": {"I 5p": 100}, "shares_of_the_lowest_empty_state_percent": {"Ce 4f": 96, "I 5p": 3, "the rest": 2}}, "ground_state": {"method": "r²SCAN+rVV10", "program": "our DFT code", "energy_above_hull_meV_per_atom": 70, "magnetic_order": "none"}, "notes_on_the_results": {"notes": ["Part of Ce 5d lies far down, among the s bands, which pull its lower mark down to −11.0 eV, and can pull its centre too, which comes out at −2.92 eV, so neither is given as a value.", "Energies are from the valence-band top, and states are counted down to −12 eV, or −17 for Ce 5d, Hg 5d and I 5p. A shell may have gaps between its marks, so its centre is a mean and needn't be a level. Weight in a distant band can pull a mark far out, and the centre too.", "The remaining notes are on the crystal's structure and ground state.", "The crystal's relaxation began in space group C2/m with 8 atoms in the primitive cell, and ended within 0.03 Å of the higher symmetry of space group P-31m.", "At its size, the gap in r²SCAN+rVV10 is typically 20 to 40% too narrow, by our tests, and can be under half the real one.", "Its Ce comes out tetravalent, with no moment, which is doubtful in a compound without N, O, F or Cl: in our tests Ce was trivalent in all 30 such compounds that had a gap and a measured structure, though most of their formulas ask for that. So the real crystal, if it exists, may have moments on Ce, and then a narrower gap or none, whatever the method's usual error."]}, "run_times": {"this_property": ["Our DFT code, r²SCAN+rVV10 single point with density of states (8 atoms, 100 k-points, 648-point k-mesh for the density of states): 61 s on 16 vCPUs (Intel Xeon)."]}}